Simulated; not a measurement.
{"formula": "VOF2", "space_group": "Cc", "property": "effective masses", "method": {"name": "r²SCAN+U without spin–orbit coupling or phonons, as the bare bands' conductivity masses, averaged over each edge's carriers at 300 K", "program": "The DFT code and BoltzTraP2 26.3.1"}, "notes": ["A carrier's mass is the harmonic mean over directions.", "The distance to the next band is the least at one k-point, among the states within 0.1 eV of the edge.", "A density-of-states mass is that of one band with both spins which would hold as many carriers.", "The moments are held in their order, which a real crystal may have lost at 300 K. Another order, even of nearly the same energy, can halve or double a heavy mass.", "Values are capped at 50 mₑ. A heavier mass is only rough, and the interpolation's noise can make it far too light.", "These masses can depend strongly on the U, and with the same U two codes differed by a quarter in one of our tests. Real carriers in such a crystal may hop as small polarons, which are left out.", "Coordinates of k are in the reciprocal axes of the conventional cell.", "The remaining notes are on the crystal's structure and ground state.", "In our tests on five chlorides and bromides, the gap in r²SCAN with a U was up to 1.5 eV too narrow. We have tested no fluoride, whose gap may be several eV too narrow.", "r²SCAN+U can choose the wrong magnetic order, or give one to a crystal that really has none.", "A U can give moments to a compound with one d electron that really has none, as it does the metal SrVO₃, and VO₂, whose ions really pair."], "caution": "Some of these results are doubtful; see the notes after them.", "structure": {"cell": {"a": 8.857, "b": 5.093, "c": 13.178, "beta": 90.46}, "sites": [["V", "4a", 0, 0.0117, 0], ["V", "4a", 0.1656, 0.4723, 0.1649], ["V", "4a", 0.3226, 0.0318, 0.8339], ["O", "4a", 0.1082, 0.2008, 0.0706], ["O", "4a", 0.2728, 0.2981, 0.2377], ["O", "4a", 0.3578, 0.2769, 0.9088], ["F", "4a", 0.0206, 0.301, 0.5765], ["F", "4a", 0.1541, 0.1151, 0.4084], ["F", "4a", 0.1819, 0.199, 0.7412], ["F", "4a", 0.3145, 0.4002, 0.5702], ["F", "4a", 0.4539, 0.2227, 0.3982], ["F", "4a", 0.4773, 0.0978, 0.7353]], "relaxed_in": "r²SCAN+U (U = 1 eV on V)", "starting_structure": "a calculated one from the Materials Project"}, "values": {"electron_mass_mₑ": 3.7, "electron_masses_by_direction_mₑ": {"along [101]": 1.7, "along b": 5.0, "at 22° from [10−1]": "over 50"}, "electron_density_of_states_mass_mₑ": 7.8, "effective_density_of_conduction_states_at_300_K_per_cm3": 5.5e+20, "conduction_bottom_at": "near k = (0.33, 0.17, −0.33)", "distance_to_the_next_conduction_band_of_its_spin_eV": 0.0, "distance_to_the_conduction_bottom_of_the_other_spin_eV": 0.33, "hole_mass_mₑ": 9.4, "hole_masses_by_direction_mₑ": {"along a": 4.3, "along b": 12, "along c": "over 50"}, "hole_density_of_states_mass_mₑ": 10, "effective_density_of_valence_states_at_300_K_per_cm3": 8.2e+20, "valence_top_at": "zone-boundary point k = (1, 0, 0)", "distance_to_the_next_valence_band_of_its_spin_eV": 0.0, "distance_to_the_valence_top_of_the_other_spin_eV": 0.16}, "ground_state": {"method": "r²SCAN+U", "program": "dft", "energy_above_hull_meV_per_atom": 19, "magnetic_order": "ferrimagnetic"}, "notes_on_the_results": {"notes": ["Electrons, whose edge lies at a point near k = (0.33, 0.17, −0.33): 1.66 mₑ along [101], 4.99 along b and over 190 at 22° from [10−1], with a harmonic mean of 3.71. Their density-of-states mass, that of one band with both spins which would hold as many carriers as all their valleys do, is 7.83 mₑ. At the edge's own wavevector, the next band of its spin lies 0.22 eV higher. Among the states within 0.1 eV of the edge, that vertical distance falls to zero. The other spin's edge lies about 0.33 eV higher.", "Holes, whose edge lies at the zone-boundary point k = (1, 0, 0): 4.28 mₑ along a, 11.8 along b and 960 along c, with a harmonic mean of 9.38. Their density-of-states mass, that of one band with both spins which would hold as many carriers as all their valleys do, is 10.2 mₑ. At the edge's own wavevector, the next band of its spin lies 0.01 eV lower. Among the states within 0.1 eV of the edge, that vertical distance falls to zero. The other spin's edge lies about 0.16 eV lower.", "The gap of these bands, 1.70 eV, is well under HSE06's, 3.25, but HSE06 can overstate the gaps of such compounds, so either may be the nearer.", "The remaining notes are on the crystal's structure and ground state.", "The crystal lies 19 meV per atom above another structure of this formula, one from our own calculations in space group Cc too but with its atoms arranged differently."], "on_the_method": {"known_error": "We have no test on magnets or on bands as narrow as its electrons' and holes', whose masses depend strongly on the functional and the U, and whose real carriers often hop as small polarons."}}, "run_times": {"this_property": ["r²SCAN+U single point with band energies, 6 runs (24 atoms, 120 k-points, spin-polarised): from 29 s (bands at 1 k-point) to 2.5 min (bands at 320 k-points) on 16 vCPUs (AMD EPYC), summing to 8.6 min.", "BoltzTraP2, band interpolation and Boltzmann transport (24 atoms, 15 bands, 579 irreducible k-points): 13 s on 4 vCPUs (AMD EPYC).", "Together these used 2.3 vCPU-hours."]}}